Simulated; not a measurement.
{"formula": "C2H6O2", "space_group": "P2_12_12_1", "property": "refractive index and optical absorption", "method": {"name": "r²SCAN+rVV10 by independent particles, moved to HSE06's gap, without excitons, local fields, phonons or spin–orbit coupling", "program": "dft", "known_error": "In our tests on three crystals of molecules or rare-gas atoms the refractive index was 6 to 9% too high, partly because their relaxed cells are denser than the measured ones."}, "notes": ["The onsets rest on HSE06's gap, which is too narrow in such crystals, and leave out excitons, which lower a real edge and so take back much of that error, or reverse it. In our two tests, that gap lay 0.3 and 0.4 eV above the measured edge of absorption.", "The remaining notes are on the crystal's structure and ground state.", "In a crystal of molecules, the gap in r²SCAN+rVV10 was typically 35 to 45% narrower than by G₀W₀ in our tests."], "structure": {"cell": {"a": 4.803, "b": 6.724, "c": 9.124}, "sites": [["C", "4a", 0.0257, -0.0099, 0.3712], ["C", "4a", 0.1009, 0.9786, 0.5315], ["H", "4a", 0.0122, 0.8437, 0.5798], ["H", "4a", 0.0934, 0.6014, 0.8026], ["H", "4a", 0.1069, 0.8591, 0.3144], ["H", "4a", 0.122, 0.1219, 0.3224], ["H", "4a", 0.1612, 0.3726, 0.6228], ["H", "4a", 0.1717, 0.0289, 0.0421], ["O", "4a", 0.0054, 0.649, 0.894], ["O", "4a", 0.2318, 0.5056, 0.6502]], "relaxed_in": "r²SCAN+rVV10", "starting_structure": "a measured one from the Crystallography Open Database"}, "values": {"refractive_index_at_long_wavelengths": 1.53, "electronic_permittivity": 2.35, "refractive_index_at_589_nm": 1.54, "refractive_index_at_589_nm_by_polarisation": {"along a": 1.55, "along b": 1.55, "along c": 1.53}, "birefringence_at_long_wavelengths": 0.013, "birefringence_at_589_nm": 0.013, "abbe_number": 81, "onset_of_direct_absorption_at_1_per_μm_eV": 7.86, "onset_above_band_gap_eV": 0.43, "onset_of_direct_absorption_at_10_per_μm_eV": 8.36, "direct_absorption_at_589_nm_per_μm": 0, "efficiency_of_an_ideal_solar_cell_0.5_μm_thick_by_direct_absorption_percent": 0.0}, "ground_state": {"method": "r²SCAN+rVV10", "program": "dft", "energy_above_hull_meV_per_atom": 157, "magnetic_order": "none"}, "notes_on_the_results": {"notes": ["Every transition is moved up by 1.30 eV, which makes the least direct gap 7.51 eV, as in HSE06. The band gap in HSE06 is 7.44 eV, and without phonons nothing is absorbed between the two.", "The transition across r²SCAN+rVV10's least direct gap, at Γ, is forbidden or nearly so: its Kane energy 2|p|²/m is under 0.01 eV. The first transition at that point whose mean Kane energy is 1 eV or more lies 1.88 eV higher.", "Direct absorption that is under 1 per μm, but can still matter in a thick piece, begins at the least direct gap of 7.51 eV.", "Some polarisation reaches 1 per μm at 7.79 eV, and at 8.03 eV all of them do, a spread of 0.24 eV. By axis, it is first reached at 7.79 eV along a, 8.03 eV along b and 7.91 eV along c.", "Up to 15 eV, the mean ε₂, smoothed by 0.1 eV, has peaks of 1.3 at 9.7 eV, 2.6 at 13.2 eV and 3.0 at 14.2 eV.", "The remaining notes are on the crystal's structure and ground state.", "Its volume ends 8% smaller than in the measured structure from which it began. The calculation leaves out thermal and zero-point expansion."]}, "run_times": {"this_property": ["HSE06 single point with band energies (40 atoms, 16 k-points, bands at 5 k-points): 16 s on 16 vCPUs (AMD EPYC).", "r²SCAN+rVV10 single point with independent-particle optics (40 atoms, 60 k-points, 30-point k-mesh for the optics, 139 bands, k·p interpolation between the k-points): 22 s on 16 vCPUs (AMD EPYC).", "r²SCAN+rVV10 single point with independent-particle optics (40 atoms, 60 k-points, 1 k-point for the optics, 63 empty bands): 12 s on 16 vCPUs (AMD EPYC).", "Together these used 13 vCPU-minutes."]}}